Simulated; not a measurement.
{"formula": "CsLaS2", "space_group": "R-3m", "property": "infrared spectrum", "method": {"name": "r²SCAN+rVV10, from the harmonic vibrations at Γ and the Born charges, with the response to a field in r²SCAN", "program": "dft", "known_error": "In our tests of r²SCAN on 200 measured infrared and Raman lines of 41 crystals, half of the frequencies were within 1.6% and nine in ten within 7%, soft ones worst, but no intensity was compared with a measurement."}, "notes": ["By symmetry, the optical modes are A1g + Eg, seen in Raman spectra alone; and 2A2u + 2Eu, seen in infrared spectra alone.", "Only a few kinds of bond are examined in naming a mode's motion, so it may also stretch others.", "The lines are at their harmonic, transverse frequencies. Stability away from Γ wasn't calculated. Intensities are areas, averaged over directions and for a mole of the formula as it's written. A relative one has the largest as 100, and is null where symmetry forbids the line. Brackets give the direction of the field that is absorbed. Only the main shares of the kinetic energy are given.", "The remaining notes are on the crystal's structure and ground state.", "The gap in r²SCAN+rVV10 is typically 20 to 30% too narrow, by our tests."], "structure": {"cell": {"a": 4.31, "c": 24.087}, "sites": [["Cs", "3a", 0, 0, 0], ["La", "3b", 0, 0, 0.5], ["S", "6c", 0, 0, 0.2298]], "relaxed_in": "r²SCAN+rVV10", "starting_structure": "a calculated one from the Materials Project"}, "values": {"infrared_active_lines": 4, "strongest_line_cm-1": 164, "its_intensity_km_per_mol": 1214, "total_intensity_km_per_mol": 1541, "highest_polar_longitudinal_frequency_cm-1": 279, "lines": [{"frequency_cm-1": 58, "symmetry": "Eu (⊥ c)", "relative_intensity": 0, "raman_active": false, "kinetic_energy": "Cs 60%, La 34%"}, {"frequency_cm-1": 102, "symmetry": "A2u (∥ c)", "relative_intensity": 5, "raman_active": false, "kinetic_energy": "Cs 60%, La 24%, S 16%"}, {"frequency_cm-1": 164, "symmetry": "Eu (⊥ c)", "relative_intensity": 100, "raman_active": false, "kinetic_energy": "S 74%, La 25%", "motion": "stretches La–S"}, {"frequency_cm-1": 189, "symmetry": "Eg", "relative_intensity": null, "raman_active": true, "kinetic_energy": "S 100%", "motion": "stretches La–S"}, {"frequency_cm-1": 215, "symmetry": "A2u (∥ c)", "relative_intensity": 22, "raman_active": false, "kinetic_energy": "S 65%, La 35%", "motion": "stretches La–S"}, {"frequency_cm-1": 247, "symmetry": "A1g", "relative_intensity": null, "raman_active": true, "kinetic_energy": "S 100%"}]}, "ground_state": {"method": "r²SCAN+rVV10", "program": "dft", "energy_above_hull_meV_per_atom": 0, "magnetic_order": "none"}, "notes_on_the_results": {"notes": ["The Born charges, as means over directions and each element's atoms, are 1.38 for Cs, 3.68 for La and −2.53 for S. A line's dipole needn't follow from the mean Born charges, since their principal values run from 1.09 to 1.96 for Cs and from 2.20 to 4.42 for La."]}, "run_times": {"this_property": ["r²SCAN+rVV10 finite-difference Γ-point phonons with their ground state (4 atoms, 196 k-points): 12 s on 16 vCPUs (AMD EPYC).", "r²SCAN DFPT permittivity and Born charges with their ground state (4 atoms, 196 k-points, further k-points of its own for the field's response): 15 s on 4 vCPUs (AMD EPYC).", "Together these used 4.2 vCPU-minutes."]}}